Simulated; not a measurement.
{"formula": "InNb4Te8", "space_group": "Imm2", "property": "refractive index and optical absorption", "method": {"name": "r²SCAN+rVV10 by independent particles, moved to HSE06's gap, without excitons, local fields, phonons or spin–orbit coupling", "program": "dft", "known_error": "We have no test on magnets, and in our tests on 54 other crystals with direct gaps over 1.2 eV, it missed the refractive index measured below the gap by 3% on average."}, "notes": ["Spin–orbit coupling, which is left out, may change the gap and this spectrum.", "The onsets share the error of HSE06's gap. In our one test on a magnet of a 4d or 5d metal HSE06's gap was about 2 eV wider than the measured one, and in 44 magnetic insulators of 3d metals it missed by 0.7 eV on average.", "Coordinates of k are in the reciprocal axes of the conventional cell.", "The remaining notes are on the crystal's structure and ground state.", "r²SCAN+rVV10 can choose the wrong magnetic order, or give one to a crystal that really has none."], "caution": "Some of these results are doubtful; see the notes after them.", "values": {"refractive_index_at_long_wavelengths": 4.03, "electronic_permittivity": 16.2, "refractive_index_at_589_nm": 3.4, "refractive_index_at_589_nm_by_polarisation": {"along a": 3.44, "along b": 3.39, "along c": 3.37}, "birefringence_at_long_wavelengths": 0.244, "birefringence_at_589_nm": 0.073, "abbe_number": null, "onset_of_direct_absorption_at_1_per_μm_eV": 0.66, "onset_above_band_gap_eV": 0.04, "onset_of_direct_absorption_at_10_per_μm_eV": 1.13, "direct_absorption_at_589_nm_per_μm": 16, "efficiency_of_an_ideal_solar_cell_0.5_μm_thick_by_direct_absorption_percent": 18.2}, "structure": {"cell": {"a": 7.908, "b": 8.123, "c": 11.311}, "sites": [["In", "2a", 0, 0, 0], ["Nb", "4c", 0.1903, 0, 0.4118], ["Nb", "4d", 0, 0.2103, 0.6073], ["Te", "4c", 0.2638, 0, 0.6485], ["Te", "4c", 0.2754, 0, 0.1502], ["Te", "4d", 0, 0.2753, 0.3727], ["Te", "4d", 0, 0.2856, 0.8697]], "relaxed_in": "r²SCAN+rVV10", "starting_structure": "a guess, made by putting other elements into another crystal's structure, and relaxing or resizing it with learned potentials"}, "ground_state": {"method": "r²SCAN+rVV10", "program": "dft", "energy_above_hull_meV_per_atom": 0, "magnetic_order": "ferromagnetic"}, "notes_on_the_results": {"notes": ["Every transition is moved up by 0.45 eV, which makes the least direct gap 0.64 eV, as in HSE06. The band gap in HSE06 is 0.62 eV, and without phonons nothing is absorbed between the two.", "The transition across r²SCAN+rVV10's least direct gap, at the zone-boundary point k = (0, 0, 1), is weak: its Kane energy 2|p|²/m is 0.12 eV, as a mean over polarisations (0.00 along a, 0.36 along b and 0.00 along c). The first transition at that point whose mean Kane energy is 1 eV or more lies 2.14 eV higher.", "Some polarisation reaches 1 per μm at 0.64 eV, and at 1.00 eV all of them do, a spread of 0.35 eV. By axis, it is first reached at 1.00 eV along a, 0.64 eV along b and 0.96 eV along c. In between, the strongest absorption falls back to 1.2 per μm, at 0.97 eV.", "Up to 8 eV, the mean ε₂, smoothed by 0.1 eV, has peaks of 15 at 1.5 eV, 15 at 3.5 eV and 16 at 4.9 eV.", "Light of 589 nm lies above the direct gap, so the index there is the real part of a complex one, which we haven't tested and which can change fast with the wavelength. The mean index rises by 0.5111 from 656 to 486 nm, for an Abbe number of 4.7, which doesn't count, since the crystal absorbs at or near those wavelengths.", "Sunlight (AM1.5G) offers 61.5 mA/cm² above the band gap of 0.62 eV, of which a film 500 nm thick on a mirror, with no reflection at its front, absorbs 56.4. With only the radiative loss of a perfect absorber with that gap, a film's efficiency would be 18.2%. That is as uncertain as the absorption near the edge.", "The shift exceeds the gap that it corrects, so the strength of the absorption near the edge is uncertain. Where that absorption is strong, the index is uncertain too, even at long wavelengths. In a magnet one shift for all transitions is crude, and those within an ion's own shell, which colour many such crystals, are missing. If p, d or f levels of Te form a band edge, spin–orbit coupling mixes them, which can brighten a weak or forbidden transition, though not one that parity forbids, and can shrink the spread between polarisations.", "HSE06 can hold up moments and open a false gap in a compound of a 4d or 5d metal that is really a metal, as many ruthenates and molybdates are.", "The remaining notes are on the crystal's structure and ground state.", "The crystal's relaxation began in space group F-43m with 13 atoms in the primitive cell, and didn't keep that symmetry.", "Calculated moments can open a gap as narrow as this crystal's in one that is really a metal, as r²SCAN's do in TaSe₂, though a real gap may also be wider."]}, "run_times": {"this_property": ["HSE06 single point with band energies, 3 runs (13 atoms, 3×3×3 k-mesh, spin-polarised): from 1.8 min (bands at 4 k-points) to 2.1 min (bands at 7 k-points) on 16 vCPUs (AMD EPYC), summing to 6.0 min.", "PBEsol+U single point, 4 runs (13 atoms, 2×2×2 k-mesh, spin-polarised): 11 to 15 s each on 4 vCPUs (AMD EPYC), summing to 53 s.", "PBEsol+U search for the lowest filling of the orbitals (13 atoms, 2×2×2 k-mesh, spin-polarised, light settings): 5.8 min on 4 vCPUs (AMD EPYC).", "PBEsol+U single point, 7 runs (13 atoms, 2×2×2 k-mesh, spin-polarised): 27 s to 2.1 min each on 4 vCPUs (AMD EPYC), summing to 8.0 min.", "r²SCAN+rVV10 single point with independent-particle optics (13 atoms, 128 k-points, 182 bands, k·p interpolation between the k-points, spin-polarised): 85 s on 16 vCPUs (AMD EPYC).", "r²SCAN+rVV10 single point with independent-particle optics (13 atoms, 128 k-points, 1 k-point for the optics, 38 empty bands, spin-polarised): 84 s on 16 vCPUs (AMD EPYC).", "Together these used 3.3 vCPU-hours."]}}